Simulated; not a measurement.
{"formula": "Hf4Bi3Te", "space_group": "Pmmn", "property": "orbital make-up of the electronic states", "method": {"name": "r²SCAN+rVV10, with Löwdin's projections of the states", "program": "our DFT code", "known_error": "In our tests on 61 crystals, our DFT code and VASP agreed within 0.05 eV on a centre and 1 point on a share nine times in ten, but another choice of orbitals often changes a share by 10 to 60% of itself, and typically moves a centre by 0.1 eV, or by 0.3 for an early metal's d and 0.7 for a metal's p."}, "notes": ["Our DFT code projects the states on free atoms' orbitals, made orthogonal by Löwdin's method, and our own script averages over energy, so counts and shares are approximate.", "A shell's centre is the mean energy of the middle 80% of its filled states, over all its element's atoms, and its marks are the means around their 10% and 90% points. Its count includes its share of the bonds, so a formally empty shell has one too.", "Energies are from the Fermi level, and states are counted down to −17 eV. A shell may have gaps between its marks, so its centre is a mean and needn't be a level. Weight in a distant band can pull a mark far out, and the centre too.", "Densities of states are of both spins, and are converged to about 5%, except beside narrow peaks and in dips. Those at the Fermi level are averaged over about 0.1 eV, so beside a steep edge they take in its tail.", "The rest of the states lies in shells that aren't named, such as most elements' outer s, or in no orbital, as between the atoms. Most metals' empty p shells aren't projected on, so their neighbours' counts and shares take in part of that weight.", "These states are calculated without spin–orbit coupling, which would split Bi 6p, Hf 5d and Te 5p."], "structure": {"origin_choice": 2, "cell": {"a": 5.331, "b": 10.671, "c": 7.235}, "sites": [["Hf", "2a", 0.25, 0.25, 0.1219], ["Hf", "2b", 0.25, 0.75, 0.1244], ["Hf", "4e", 0.25, 0.5012, 0.8804], ["Bi", "2a", 0.25, 0.25, 0.6918], ["Bi", "4e", 0.25, 0.5006, 0.3106], ["Te", "2b", 0.25, 0.75, 0.7136]], "relaxed_in": "r²SCAN+rVV10", "starting_structure": "a calculated one from the Open Quantum Materials Database"}, "values": {"filled_shells": {"Hf 5d": {"electrons_per_atom": 3.1, "centre_eV": -1.83, "lower_mark_eV": -6.4, "upper_mark_eV": -0.4}, "Bi 6s": {"electrons_per_atom": 1.7, "centre_eV": -10.74, "lower_mark_eV": -11.6, "upper_mark_eV": -6.1}, "Bi 6p": {"electrons_per_atom": 3.4, "centre_eV": -2.45, "lower_mark_eV": -4.9, "upper_mark_eV": -0.7}, "Te 5s": {"electrons_per_atom": 1.7, "centre_eV": -12.11, "lower_mark_eV": -12.7, "upper_mark_eV": -7.5}, "Te 5p": {"electrons_per_atom": 4.2, "centre_eV": -3.86, "lower_mark_eV": -5.3, "upper_mark_eV": -1.6}}, "states_at_the_fermi_level_per_eV_per_atom": 0.41, "mean_states_per_eV_per_atom_in_ranges_from_the_fermi_level": {"−1.5 to 0 eV": 0.87, "−0.3 to 0 eV": 0.56, "0 to 0.3 eV": 0.33, "0 to 1.5 eV": 0.36}, "shares_at_the_fermi_level_percent": {"Hf 5d": 58, "Bi 6p": 30, "Te 5p": 4, "Bi 6s": 2, "the rest": 5}, "states_at_the_fermi_level_per_eV_per_atom_of_its_element": {"Hf 5d": 0.48, "Bi 6s": 0.027, "Bi 6p": 0.33, "Te 5s": 0.016, "Te 5p": 0.15}}, "ground_state": {"method": "r²SCAN+rVV10", "program": "our DFT code", "energy_above_hull_meV_per_atom": 0, "magnetic_order": "none"}, "notes_on_the_results": {"notes": ["Within 1.5 eV of the Fermi level the density of states, per eV and atom and averaged over about 0.1 eV, is highest (1.60) at −0.80 eV. It stays above half of that from −1.08 to −0.48 eV. Within 1.5 eV of the Fermi level it is lowest (0.20) at +0.65 eV."]}, "run_times": {"this_property": ["Our DFT code, r²SCAN+rVV10 single point with density of states (16 atoms, 140 k-points, 702-point k-mesh for the density of states): 2.0 min on 16 vCPUs (Intel Xeon)."]}}